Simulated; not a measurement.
{"formula": "MnNiGe", "space_group": "Pnma", "property": "surface energy and work function", "of": {"face": "(2 1 0)", "termination": "Ge, with Mn at 0.19 Å beneath it as cut"}, "method": {"name": "r²SCAN on a slab", "program": "dft", "known_error": "In our r²SCAN tests on four faces of Fe and Ni, work functions were 0.25 to 1.0 eV too low, and Fe's mean surface energy matched measurement; other magnets' are untested."}, "notes": ["The slab was started in the crystal's magnetic order, and no other was tried at the face.", "The surface stress is rough: in our test on one face of a metal, it went from 0.8 to 1.9 N/m with the mesh and the thickness.", "The moments are sizes, for each element's outermost atoms, however deep those lie. Each is within a sphere whose radius is about 0.4 of its atom's shortest bond, so a change in that bond at the face changes the value by that alone.", "The cut breaks 17.8 Mn–Ni (2.81 to 2.90 Å), 11.9 Mn–Ge (2.58 to 2.63 Å), 11.9 Ni–Ge (2.34 to 2.38 Å), 3.0 Mn–Mn (3.14 Å) and 3.0 Ni–Ni (2.67 Å) bonds per nm², for the two new faces together.", "The slab is bare and stoichiometric. A learned potential (PET-OMat) chose its cut and starting positions, from which r²SCAN relaxed it. A reconstruction may have been missed, and no other thickness was tried.", "The remaining notes are on the crystal's structure and ground state.", "A real form can lie above another if it is made at high pressure or temperature. DFT can also misrank two forms, as r²SCAN puts rutile above anatase, and hcp Co above bcc.", "r²SCAN can give a metal moments that are too large, or that the real one lacks, and can choose the wrong order.", "r²SCAN's large moments on Mn made several metals' volumes over 5% too large in our tests."], "caution": "The crystal's structure or ground state is in some doubt; see the notes after the results.", "values": {"surface_energy_J_per_m2": 1.34, "work_function_eV": 4.76, "tensile_surface_stress_averaged_over_directions_N_per_m": 1.8, "outer_atoms_move_out_from_slab_middle_A": {"Ge": 0.13}, "moment_within_spheres_of_topmost_atoms_μB": {"Mn": 3.8}, "their_moment_within_spheres_in_the_crystal_μB": {"Mn": 3.53}}, "structure": {"cell": {"a": 6.094, "b": 3.678, "c": 7.05}, "sites": [["Mn", "4c", 0.0305, 0.25, 0.1786], ["Ni", "4c", 0.1429, 0.25, 0.56], ["Ge", "4c", 0.2595, 0.25, 0.874]], "relaxed_in": "r²SCAN", "starting_structure": "a calculated one from the Materials Project", "slab": {"atoms": 60, "thickness_A": 11.7, "surface_cell": {"a": 7.05, "b": 9.55, "gamma": 90.0}}}, "ground_state": {"method": "r²SCAN", "program": "dft", "energy_above_hull_meV_per_atom": 14, "magnetic_order": "ferromagnetic"}, "notes_on_the_results": {"notes": ["The remaining notes are on the crystal's structure and ground state.", "The crystal lies 14 meV per atom above another structure of this formula, one from our own calculations in space group P-62m."]}, "run_times": {"this_property": ["The learned potential PET-OMat, first guess at the structure, which DFT may not use (12 atoms): 9 s on 4 vCPUs (Intel Xeon).", "The learned potential PET-OMat, screening and relaxations of candidate slabs, 3 runs (at most 96 atoms): from 80 s (1 face) to 2.8 min (13 faces) on 16 vCPUs, summing to 5.7 min.", "r²SCAN relaxation in a fixed cell (60 atoms, 24 k-points, spin-polarised, cell with vacuum, 4 steps): 8 s on one H100 GPU.", "r²SCAN single point (60 atoms, 48 k-points, spin-polarised, cell with vacuum): 6.7 min on 16 vCPUs (Intel Xeon).", "r²SCAN single point (12 atoms, 1,344 k-points, spin-polarised): 5.5 min on 4 vCPUs (Intel Xeon Platinum 8488C).", "r²SCAN relaxation in a fixed cell, 2 runs (24 atoms, 60 k-points, spin-polarised, cell with vacuum): 58 s (4 steps) and 64 s (5 steps) on 16 vCPUs (AMD EPYC).", "r²SCAN single point, 4 runs (spin-polarised): from 35 s (12 atoms, 1,320 k-points) to 78 s (24 atoms, 135 k-points, cell with vacuum) on 16 vCPUs (AMD EPYC), summing to 3.8 min.", "Together these used 5.2 vCPU-hours and 8 s of an H100.", "These runs were for 3 cuts of its faces together."]}}